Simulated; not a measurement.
{"formula": "Rb2GaBS4", "space_group": "Fddd", "property": "spin–orbit splittings at the band edges", "method": {"name": "r²SCAN with spin–orbit coupling", "program": "dft", "known_error": "In our tests on 11 semiconductors with no atom heavier than tellurium, r²SCAN's split-off energies were typically 5% under the measured ones (in Carrier and Wei, arXiv:cond-mat/0403409), while its gaps are usually too narrow, and its spin splittings have had only one test against measurement (Sakano et al., arXiv:1205.3005)."}, "notes": ["The bands, and so the gap, were made self-consistent with spin–orbit coupling, with no atom moved.", "The crystal has an inversion, which with time reversal keeps every level twofold, so no band's spins are split.", "Coordinates of k are in the reciprocal axes of the conventional cell.", "The remaining notes are on the crystal's structure and ground state.", "The gap in r²SCAN+rVV10 is typically 20 to 30% too narrow, by our tests."], "values": {"r²SCAN_gap_without_the_coupling_eV": 3.21, "r²SCAN_gap_with_the_coupling_eV": 3.21, "valence_top_at": "Γ", "conduction_bottom_at": "near k = (0.35, 0.98, 0.98)", "valence_spin_splitting_meV": 0, "valence_spin_splitting_coefficient_α_eV_Å": 0, "conduction_spin_splitting_meV": 0, "conduction_spin_splitting_coefficient_α_eV_Å": 0}, "structure": {"origin_choice": 2, "cell": {"a": 5.617, "b": 12.898, "c": 22.729}, "sites": [["Rb", "16g", 0.125, 0.125, 0.445], ["Ga", "8a", 0.125, 0.125, 0.125], ["B", "8b", 0.125, 0.125, 0.625], ["S", "32h", 0.0856, 0.2898, 0.9243]], "relaxed_in": "r²SCAN+rVV10", "starting_structure": "a calculated one from the Alexandria database"}, "ground_state": {"method": "r²SCAN+rVV10", "program": "dft", "energy_above_hull_meV_per_atom": 63, "magnetic_order": "none"}, "notes_on_the_results": {"notes": ["Without the coupling, neither edge is a threefold level that lies clear of the other bands, so no split-off energy is given."]}, "run_times": {"this_property": ["r²SCAN single point, 2 runs (16 atoms): 7 s (20 k-points) and 24 s (120 k-points) on 4 vCPUs (Intel Xeon).", "r²SCAN single point with band energies (16 atoms, 20 k-points, bands at 42 k-points): 10 s on 16 vCPUs (Intel Xeon).", "r²SCAN single point with band energies (16 atoms, 20 k-points, bands at 17 k-points): 12 s on 4 vCPUs (Intel Xeon).", "r²SCAN+SOC single point with band energies (16 atoms, 20 k-points, with a search for the band edges over many further k-points): 29 s on 16 vCPUs (Intel Xeon).", "Together these used 13 vCPU-minutes."]}}